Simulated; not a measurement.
{"what": "The least recoil energy that knocks TiO off a surface, as in sputtering and in the ion step of plasma atomic layer etching", "surface": "bare TiN(100), then modified (N replaced by O: 4 in the cell, or 5.6 per nm²)", "kick": "It's given to the group TiO, led by its Ti, with ligands that it shared with its neighbours, along the outward normal. All its atoms get the same velocity, whereas a real collision usually hits one. Of a recoil of the Ti alone, only 75% would be the motion of the group as a whole, so its threshold could be quite different.", "series": "Other records change the material, its ending, the modifier, its coverage, the kicked atoms or the angle.", "method": "Born–Oppenheimer molecular dynamics in plane-wave PAW DFT, with r²SCAN in VASP, a cutoff of 400 eV and no dipole correction. It has a shifted 2×2 mesh, Gaussian smearing of 0.2 eV, whose free energy it follows, and the PAW files N, O and Ti_pv.", "search": "The kicked atoms are given one common velocity, and the rest start still, at 0 K. Velocity Verlet moves them on VASP's forces, with no thermostat and a time step that keeps each move under about 0.1 Å. As bonds stretch, the electrons are solved again from spin-polarised starts, and a lower state is taken. A trial near the threshold then goes back to about where that state became the lower. The energy that it still gains is added to the outward motion of the kicked atoms and their ligands. A trial ends once the leading atom has turned back, or has come clear, with whatever it carries, by 2.5 Å more than the covalent radii's sum and at least 4 Å, or by 0.8 Å less once it's over the whole slab and pulled by under 0.2 eV/Å. One that does neither in 1.6 ps or 700 steps, or that nears the slab's next image, counts as not leaving. One that is clear counts as leaving if it has energy to spare. That is its kinetic energy along the normal, less the binding that remains and the numerical drift of the total energy, of which a hot molecule, or one with atoms that weren't kicked, is charged only its rise's share. The binding comes from the slab and the fragment calculated apart, each neutral and as it stands. Kicks are tried until one that takes it off and one that doesn't lie within 6%. That assumes that a stronger kick never does less, which can fail where the atom runs into others or can take them with it. Where that seemed likely, a weaker kick was tried too.", "limits": "This is one site and one direction, and counts only the first flight. What leaves is taken to be neutral, and the electrons stay in their lowest state that was found. Their total spin is free to change, which a real flight may be too quick for, and would then cost more. There are no vibrations, which would spread the threshold, and no spin–orbit coupling, which would lower it for a heavy open-shell atom. It isn't the ion energy at which sputtering begins, since an ion passes on only part of its energy, and that has to be turned outwards.", "check_against_measurements": "Three thresholds in r²SCAN were checked against electron-beam damage. A threshold's largest part is the energy to free an atom, which was checked by 24 elements' cohesive energies, without zero-point or spin–orbit terms. In r²SCAN those are a mean of 0.36 eV (6%) off, and the differences between elements 0.51 eV (25%), of which 94% have the right sign. The three thresholds meet the marks that were set beforehand, and those differences miss theirs, of 20%. Neither check has a surface of this sort, so it's unchecked.", "slab": "Ti₃₂N₂₈O₄, over 71 Å². The slab was cut from the bulk crystal, with 4 atomic layers. The lowest 2 are held at the bulk's places. The modified layer is the lowest, in r²SCAN+rVV10 in our DFT code, of those that learned potentials proposed after 8,952 trial structures. A plasma leaves a layer that is less ordered, and often thicker. Its lattice is r²SCAN+rVV10's, from our DFT code. Its free atoms were relaxed in r²SCAN in VASP, to a largest force of 0.03 eV/Å.", "threshold_in_r²SCAN": {"eV": 10.9, "between_eV": [10.54, 11.17], "found": "as the middle of those two kicks, to within 2.9%", "the_Ti_leaves_just_above_it_as": "TiO", "ratio_to_the_frozen_removal_energy": 0.93}, "the_kicked_atoms": {"about": "In r²SCAN, before the kick. Bonds are judged by distance, up to 1.25 times the covalent radii's sum, but none is counted between a compound's cations, and only one for an H on a non-metal. Bader's charges scatter by about 0.1 e between like atoms.", "kicked_mass_Da": 63.9, "depth_of_the_Ti_under_the_highest_atom_Å": 0.27, "bonds_to_the_rest_Å": {"Ti–N": [2.02, 2.05, 2.05], "Ti–O": [2.2], "O–Ti": [2.2, 2.2, 2.2, 2.23]}, "bonds_within_the_group_Å": {"Ti–O": [2.2]}, "Bader_charges_e": {"the_kicked_Ti": 1.68, "the_whole_group": 0.25, "mean_of_the_atoms_that_hold_it": {"N": -1.77, "O": -1.43, "Ti": 1.7}}}, "frozen_removal_energy": {"about": "The energy to take the kicked atoms far away with every atom frozen, theirs and the slab's, as single points on the r²SCAN structure. The slab and the free atoms are each neutral, and each the lowest that a few starting spins led to. The other methods start from r²SCAN's electronic states, and only rVV10 has long-range dispersion. Nothing relaxes, so it's more than a desorption energy.", "eV": {"r²SCAN": 11.72, "r²SCAN+rVV10": 12.13, "PBEsol": 12.55, "RPBE": 10.16}, "the_methods": "agree that it costs energy", "spread_eV": 2.4, "spread_%_of_r²SCAN's": 20.4, "moments_in_r²SCAN_μB": {"free TiO": 2, "the slab that is left": 0.15}}, "trials_in_r²SCAN": [{"kick_eV": 10.54, "outcome": "the Ti turned back", "after_fs": 304, "steps_calculated": 131, "highest_rise_of_the_group's_centre_Å": 4.08, "gained_by_changes_of_spin_state_eV": 0.01, "drift_of_the_total_energy_%_of_the_kick": 1.1}, {"kick_eV": 11.17, "outcome": "TiO leaves", "after_fs": 172, "steps_calculated": 74, "highest_rise_of_the_group's_centre_Å": 4.61, "kinetic_energy_along_the_normal_eV": 0.73, "binding_that_remains_eV": 0.1, "spare_eV": 0.59, "gained_by_changes_of_spin_state_eV": 0.06, "drift_of_the_total_energy_%_of_the_kick": 0.5}, {"kick_eV": 11.83, "outcome": "TiO leaves", "after_fs": 134, "steps_calculated": 62, "highest_rise_of_the_group's_centre_Å": 4.45, "kinetic_energy_along_the_normal_eV": 1.52, "binding_that_remains_eV": 0.04, "spare_eV": 1.43, "gained_by_changes_of_spin_state_eV": 0.06, "drift_of_the_total_energy_%_of_the_kick": 0.5}, {"kick_eV": 13.27, "outcome": "TiO leaves", "after_fs": 112, "steps_calculated": 59, "highest_rise_of_the_group's_centre_Å": 4.6, "kinetic_energy_along_the_normal_eV": 3.24, "binding_that_remains_eV": 0.18, "spare_eV": 2.97, "gained_by_changes_of_spin_state_eV": 0.06, "drift_of_the_total_energy_%_of_the_kick": 0.7}, {"kick_eV": 16.7, "outcome": "TiO leaves", "after_fs": 80, "steps_calculated": 53, "highest_rise_of_the_group's_centre_Å": 4.29, "kinetic_energy_along_the_normal_eV": 6.69, "binding_that_remains_eV": 0.14, "spare_eV": 6.43, "gained_by_changes_of_spin_state_eV": 0.07, "drift_of_the_total_energy_%_of_the_kick": 0.7}], "the_slowest_flight_that_left": {"about": "In r²SCAN, after the kick of 11.17 eV. The rise, the kinetic energy and the pull are along the normal, for the centre of mass of the kicked atoms with any ligands that hung on them, less any that have broken away. Their moment is that within the PAW spheres, which hold only part of it.", "columns": ["fs", "rise_Å", "kinetic_energy_eV", "the_cell's_potential_energy_eV", "pull_back_eV_per_Å", "moment_μB"], "rows": [[9.2, 0.52, 9.89, 1.27, 3.01, 0.78], [19.35, 1.05, 8.04, 2.99, 4.09, 1.18], [30.47, 1.56, 5.84, 4.74, 4.51, 1.45], [43.15, 2.04, 3.88, 5.98, 3.3, 1.34], [60.35, 2.57, 2.71, 7.42, 1.6, 1.24], [79.23, 3.06, 1.76, 8.59, 2.16, 1.74], [101.69, 3.51, 1.0, 8.43, 0.7, 1.38], [132.32, 4.01, 0.8, 9.19, 0.38, 1.14], [166.22, 4.53, 0.75, 9.16, 0.27, 1.29]], "hardest_pull_eV_per_Å": 4.51, "at_a_rise_of_Å": 1.56, "as_TiO_comes_clear": {"angle_from_the_normal_deg": 30, "kinetic_energy_of_its_sideways_motion_eV": 0.25, "kinetic_energy_of_its_rotation_and_vibration_eV": 0.78, "kinetic_energy_of_the_slab_eV": 0.67, "largest_move_of_an_atom_of_the_slab_Å": 0.21}}, "tests_of_the_method": {"The frozen removal energy in r²SCAN on a shifted 4×4 mesh": {"eV": 11.8, "difference_eV": 0.08, "difference_%": 0.7}, "The frozen removal energy in r²SCAN with harder or semicore PAW files at 600 eV": {"eV": 11.85, "difference_eV": 0.13, "difference_%": 1.1}}, "structure": {"about": "In Å, with atoms counted from 0.", "cell": [[8.449, 0.0, 0.0], [0.0, 8.449, 0.0], [0.0, 0.0, 20.5]], "symbols": ["Ti", "Ti", "Ti", "Ti", "Ti", "Ti", "Ti", "Ti", "N", "N", "N", "N", "N", "N", "N", "N", "Ti", "Ti", "Ti", "Ti", "Ti", "Ti", "Ti", "Ti", "N", "N", "N", "N", "N", "N", "N", "N", "Ti", "Ti", "Ti", "Ti", "N", "N", "N", "N", "Ti", "Ti", "Ti", "Ti", "N", "O", "N", "Ti", "Ti", "Ti", "Ti", "N", "N", "N", "N", "Ti", "Ti", "Ti", "Ti", "N", "N", "O", "O", "O"], "positions": [[2.112, 4.224, 2.0], [4.224, 6.336, 2.0], [2.112, 0.0, 2.0], [4.224, 2.112, 2.0], [6.336, 4.224, 2.0], [0.0, 6.336, 2.0], [6.336, 0.0, 2.0], [0.0, 2.112, 2.0], [4.224, 4.224, 2.0], [6.336, 6.336, 2.0], [4.224, 0.0, 2.0], [6.336, 2.112, 2.0], [0.0, 4.224, 2.0], [2.112, 6.336, 2.0], [0.0, 0.0, 2.0], [2.112, 2.112, 2.0], [4.224, 4.224, 4.112], [6.336, 6.336, 4.112], [4.224, 0.0, 4.112], [6.336, 2.112, 4.112], [0.0, 4.224, 4.112], [2.112, 6.336, 4.112], [0.0, 0.0, 4.112], [2.112, 2.112, 4.112], [6.336, 4.224, 4.112], [0.0, 6.336, 4.112], [6.336, 0.0, 4.112], [0.0, 2.112, 4.112], [2.112, 4.224, 4.112], [4.224, 6.336, 4.112], [2.112, 0.0, 4.112], [4.224, 2.112, 4.112], [6.337, 4.224, 6.159], [0.0, 6.337, 6.159], [6.337, 0.0, 6.334], [0.0, 2.112, 6.334], [-0.012, 4.236, 6.267], [2.101, 6.348, 6.267], [0.012, -0.012, 6.267], [2.123, 2.101, 6.267], [0.084, 4.141, 8.283], [2.197, 6.252, 8.283], [-0.084, 0.084, 8.283], [2.027, 2.197, 8.283], [4.224, 6.337, 8.548], [4.224, 2.113, 8.393], [-2.112, 0.0, 8.549], [10.561, 0.0, 6.159], [4.224, 2.112, 6.159], [10.561, -4.224, 6.334], [4.224, -2.112, 6.334], [4.212, 0.012, 6.267], [6.325, 2.124, 6.267], [4.236, -4.236, 6.267], [6.348, -2.123, 6.267], [4.308, -0.083, 8.283], [6.421, 2.028, 8.283], [4.141, -4.14, 8.283], [6.252, -2.027, 8.283], [8.449, 2.113, 8.548], [2.112, -4.224, 8.549], [2.112, 0.0, 8.393], [6.336, -4.224, 8.393], [0.0, 6.337, 8.393]], "held_atoms": [0, 1, 2, 3, 4, 5, 6, 7, 8, 9, 10, 11, 12, 13, 14, 15, 16, 17, 18, 19, 20, 21, 22, 23, 24, 25, 26, 27, 28, 29, 30, 31], "kicked_atoms": [40, 62], "direction_of_the_kick": [0, 0, 1], "moves_of_over_0.2_Å_by_the_end_of_the_trial_at_11.17_eV": {"Ti 40": [-1.47, -0.48, 5.02], "N 59": [0.03, -0.04, -0.2], "N 60": [0.13, 0.02, -0.16], "O 62": [1.62, -0.67, 3.38]}}, "run_times": ["r²SCAN relaxation in VASP (64 atoms): 601 s on 32 vCPUs (Intel Xeon).", "single point in VASP (r²SCAN), 10 runs (62 to 64 atoms): 136 to 1,705 s each on 32 vCPUs (AMD EPYC, Intel Xeon).", "single points of a free atom or molecule in VASP, in several spin states (r²SCAN), 6 runs (2 atoms): 239 to 914 s each on 16 vCPUs (AMD EPYC, Intel Xeon).", "a leg of a r²SCAN trajectory in VASP, 16 runs (64 atoms): 1,324 to 9,169 s each on 32 vCPUs (AMD EPYC, Intel Xeon).", "single points in VASP (r²SCAN, r²SCAN+rVV10, PBEsol, RPBE), 2 runs (62 to 64 atoms): 218 to 359 s each on 32 vCPUs (AMD EPYC, Intel Xeon).", "single points of a free atom or molecule in VASP, in several spin states (r²SCAN, r²SCAN+rVV10, PBEsol, RPBE) (2 atoms): 281 s on 16 vCPUs (AMD EPYC).", "r²SCAN single point in VASP, with Bader's charges by critic2 (64 atoms): 197 s on 32 vCPUs (AMD EPYC)."]}